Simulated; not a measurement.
{"formula": "Li2CoSnO4", "space_group": "C2", "property": "effective masses", "method": {"name": "r²SCAN+U without spin–orbit coupling or phonons, as the bare bands' conductivity masses, averaged over each edge's carriers at 300 K", "program": "The DFT code and BoltzTraP2 26.3.1"}, "notes": ["A carrier's mass is the harmonic mean over directions.", "The distance to the next band is the least at one k-point, among the states within 0.1 eV of the edge.", "Spin–orbit coupling on its heavy atoms can change the masses markedly.", "The moments are held in their order, which a real crystal may have lost at 300 K. Another order, even of nearly the same energy, can halve or double a heavy mass.", "These masses can depend strongly on the U, and with the same U two codes differed by a quarter in one of our tests. Real carriers in such a crystal may hop as small polarons, which are left out.", "The remaining notes are on the crystal's structure and ground state.", "In our tests on oxides, the gap in r²SCAN with a U missed measured ones by 0.5 eV on average, and was about as often too wide as too narrow.", "r²SCAN+U can choose the wrong magnetic order, or give one to a crystal that really has none.", "With a U, an order of the d orbitals can distort a crystal far more than it really does."], "caution": "Some of these results are doubtful; see the notes after them.", "values": {"electron_mass_mₑ": 0.43, "electron_masses_by_direction_mₑ": {"at 2° from the normal to the ab plane": 0.5, "across that direction": 0.4}, "electron_density_of_states_mass_mₑ": 0.42, "effective_density_of_conduction_states_at_300_K_per_cm3": 6.9e+18, "distance_to_the_next_conduction_band_of_its_spin_eV": 1.15, "hole_mass_mₑ": 3.6, "hole_masses_by_direction_mₑ": {"along a": 2.0, "along b": 3.4, "normal to the ab plane": 34}, "hole_density_of_states_mass_mₑ": 8.6, "effective_density_of_valence_states_at_300_K_per_cm3": 6.3e+20, "distance_to_the_next_valence_band_of_its_spin_eV": 0.09}, "structure": {"cell": {"a": 5.905, "b": 5.908, "c": 5.34, "beta": 123.4}, "sites": [["Li", "2a", 0, 0, 0], ["Li", "2b", 0, 0.7509, 0.5], ["Co", "2a", 0, 0.5009, 0], ["Sn", "2b", 0, 0.2498, 0.5], ["O", "4c", 0.2288, 0.2533, 0.9549], ["O", "4c", 0.2447, 0.4996, 0.4879]], "relaxed_in": "r²SCAN+U (U = 2.3 eV on Co)", "starting_structure": "a calculated one from the Alexandria database"}, "ground_state": {"method": "r²SCAN+U", "program": "dft", "energy_above_hull_meV_per_atom": 13, "magnetic_order": "antiferromagnetic"}, "notes_on_the_results": {"notes": ["The magnetic cell is twice as large as the crystal's primitive cell. That folds the bands, so the next band can be the same one, brought from another wavevector.", "The remaining notes are on the crystal's structure and ground state.", "The crystal's structure is within 0.1 Å of space group I-4m2.", "The crystal's relaxation began in space group I-4m2 with 8 atoms in the primitive cell, and didn't keep that symmetry."], "on_the_method": {"known_error": "We have no test on magnets or on bands as narrow as its holes', whose masses depend strongly on the functional and the U, and whose real carriers often hop as small polarons."}}, "run_times": {"this_property": ["r²SCAN+U single point with band energies, 6 runs (16 atoms, 294 k-points, spin-polarised): from 29 s (bands at 1 k-point) to 96 s (bands at 290 k-points) on 16 vCPUs (Intel Xeon), summing to 5.8 min.", "BoltzTraP2, band interpolation and Boltzmann transport (16 atoms, 6 bands, 618 irreducible k-points): 8 s on 4 vCPUs (AMD EPYC).", "Together these used 93 vCPU-minutes."]}}